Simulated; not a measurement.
{"formula": "Y2VO4(PO4)", "space_group": "I-4m2", "property": "relaxed structure and formation energy", "method": {"name": "r²SCAN", "program": "dft", "known_error": "On oxides and halides in our tests, it missed measured formation enthalpies by 0.07 eV per atom and volumes by 1% on average. Its competing phases and elements may have used any of our builds. Put on one zero, their energies agreed within 0.13 meV per atom in nine of ten, but about one magnetic run in fifty ended in another state."}, "notes": ["A learned potential took the relaxation's first steps, and DFT finished it. No distortion of lower symmetry was looked for, except any that an order of spins or orbitals brings, so the crystal may be unstable against one.", "The hull is built from a list of measured and predicted phases of these elements, in the same method. Most of those were relaxed by a learned potential and then loosely by DFT, which in a few left the potential's cell as it was.", "In our tests the cohesive energies of 22 transition metals missed by 0.4 eV per atom on average, and a compound carries its elements' errors in proportion.", "A label such as Y1 counts that element's sites, in the structure's order.", "Our list of phases has no other structure of this formula, so none was compared.", "In our tests on thirteen oxides of pentavalent V, the gap in r²SCAN was from 13% narrower than the measured one to 30% wider, and more often wider."], "values": {"formation_energy_eV_per_atom": -3.291, "energy_above_hull_meV_per_atom": 6, "cohesive_energy_eV_per_atom": 6.54, "band_gap_eV": 3.43, "gap_is_direct": true, "least_direct_gap_eV": 3.43, "density_g_per_cm3": 4.23, "volume_Å3_per_atom": 12.67, "magnetic_order": "none", "dimensions_of_bonding": 3, "is_polar": false, "nearest_neighbours_Å": {"P–O": 1.55, "V–O": 1.7, "Y–O": 2.26}, "neighbours": {"Y1": "8 O at 2.37 Å [YO₈ triangular dodecahedron]", "Y2": "8 O (4 at 2.26 and 4 at 2.44 Å)", "V": "4 O at 1.70 Å [VO₄ tetrahedron, angles 99 to 115°]", "P": "4 O at 1.55 Å", "O1": "1 V at 1.70 Å and 2 Y at 2.26 and 2.37 Å", "O2": "1 P at 1.55 Å and 2 Y at 2.37 and 2.44 Å"}, "shortest_distances_of_other_pairs_Å": {"Y–V": 3.08, "Y–Y": 3.84}, "lowest_mixture_of_other_formulas": [{"formula": "YPO4", "space_group": "I4_1/amd", "share_of_atoms": 0.5, "formation_energy_eV_per_atom": -3.301, "structure_is_from": "the Materials Project"}, {"formula": "YVO4", "space_group": "I4_1/amd", "share_of_atoms": 0.5, "formation_energy_eV_per_atom": -3.294, "structure_is_from": "the Materials Project"}], "energy_above_that_mixture_meV_per_atom": 6}, "structure": {"cell": {"a": 7.03, "c": 6.154}, "sites": [["Y", "2a", 0, 0, 0], ["Y", "2c", 0, 0.5, 0.25], ["V", "2b", 0, 0, 0.5], ["P", "2d", 0, 0.5, 0.75], ["O", "8i", 0.1846, 0, 0.6786], ["O", "8i", 0.3275, 0, 0.0938]], "relaxed_in": "r²SCAN", "before_relaxation": {"source": "a calculated one, made by putting other elements into a structure from the Materials Project or the Crystallography Open Database and relaxing it with the learned potential PET-OMat", "space_group": "I-4m2", "cell": {"a": 7.109, "c": 6.194}, "sites": [["Y", "2a", 0, 0, 0], ["Y", "2c", 0, 0.5, 0.25], ["V", "2b", 0, 0, 0.5], ["P", "2d", 0, 0.5, 0.75], ["O", "8i", 0.1852, 0, 0.682], ["O", "8i", 0.3283, 0, 0.0929]]}}, "notes_on_the_results": {"notes": ["Through its 8 O, Y1 shares edges with 4 Y and 2 V, and corners with 4 P. Through its 8 O, Y2 shares edges with 4 Y and 2 P, and corners with 4 V. Through its 4 O, V shares edges with 2 Y, and corners with 4 Y. Through its 4 O, P shares edges with 2 Y, and corners with 4 Y.", "The formation energy is relative to hcp Y (ferromagnetic in r²SCAN, unlike the real metal; the moments lower that metal by about 40 meV per Y atom), bcc V, black P (measured enthalpies usually start from red P or else from white P, which lies higher) and O₂ molecules.", "No moments survive from a start with parallel spins.", "The band gap is direct, at Γ."]}, "run_times": {"relaxation_and_ground_state": ["r²SCAN single point, 2 runs (12 atoms): 12 s (4×4×4 k-mesh, spin-polarised) and 12 s (256 k-points) on 4 vCPUs (AMD EPYC).", "r²SCAN relaxation (12 atoms, 4×4×4 k-mesh, 6 steps): 15 s on 4 vCPUs (AMD EPYC).", "r²SCAN single point with band energies, 2 runs (12 atoms, 4×4×4 k-mesh): 8 s (bands at 3 k-points) and 14 s (bands at 60 k-points) on 4 vCPUs (AMD EPYC).", "Together these used 4.1 vCPU-minutes."]}}